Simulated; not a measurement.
{"formula": "CsAgTe", "space_group": "P-6m2", "property": "relaxed structure and formation energy", "method": {"name": "r²SCAN+rVV10", "program": "dft"}, "notes": ["A learned potential took the relaxation's first steps, and DFT finished it. No distortion of lower symmetry was looked for, except any that an order of spins or orbitals brings, so the crystal may be unstable against one.", "The values with spin–orbit coupling rest on a further run, with no atom moved. All the others leave it out.", "The hull is built from a list of measured and predicted phases of these elements, in the same method. Most of those were relaxed by a learned potential and then loosely by DFT, which in a few left the potential's cell as it was.", "In our tests the cohesive energies of 22 transition metals missed by 0.4 eV per atom on average, and a compound carries its elements' errors in proportion.", "The formation energy is relative to bcc Cs, fcc Ag and trigonal Te.", "r²SCAN+rVV10 puts Cu's and Ag's filled d levels too high, so such a compound's gap is typically 0.6 to 1.1 eV too narrow, and can close.", "With spin–orbit coupling a gap in r²SCAN+rVV10 is usually too narrow, so it needn't be nearer the real one than the gap without."], "values": {"formation_energy_eV_per_atom": -0.771, "energy_above_hull_meV_per_atom": 0, "cohesive_energy_eV_per_atom": 2.92, "band_gap_eV": 0.89, "gap_is_direct": false, "least_direct_gap_eV": 1.01, "density_g_per_cm3": 5.57, "volume_Å3_per_atom": 36.63, "magnetic_order": "none", "formation_energy_with_spin_orbit_eV_per_atom": -0.766, "band_gap_with_spin_orbit_eV": 0.74, "least_direct_gap_with_spin_orbit_eV": 0.86, "dimensions_of_bonding": 3, "is_polar": false, "nearest_neighbours_Å": {"Ag–Te": 2.77, "Cs–Ag": 3.91}, "neighbours": {"Cs": "6 Ag at 3.91 Å, 6 Te at 3.91 Å and 6 Cs at 4.80 Å [CsTe₆ trigonal prism]", "Ag": "3 Te at 2.77 Å and 6 Cs at 3.91 Å [AgTe₃ trigonal plane]", "Te": "3 Ag at 2.77 Å and 6 Cs at 3.91 Å [TeAg₃Cs₆ tricapped trigonal prism]"}, "lowest_mixture_of_other_formulas": [{"formula": "CsAg3Te2", "space_group": "C2/m", "share_of_atoms": 0.5, "formation_energy_eV_per_atom": -0.478, "structure_is_from": "the Materials Project"}, {"formula": "Cs9AgTe6", "space_group": "P1", "share_of_atoms": 0.444, "formation_energy_eV_per_atom": -1.138, "structure_is_from": "our own calculations"}, {"formula": "Ag", "share_of_atoms": 0.056}], "energy_above_that_mixture_meV_per_atom": -26}, "structure": {"cell": {"a": 4.802, "c": 5.504}, "sites": [["Cs", "1a", 0, 0, 0], ["Ag", "1d", "1/3", "2/3", 0.5], ["Te", "1f", "2/3", "1/3", 0.5]], "relaxed_in": "r²SCAN+rVV10", "before_relaxation": {"source": "a calculated one from the Alexandria database", "space_group": "P-6m2", "cell": {"a": 4.869, "c": 5.676}, "sites": [["Cs", "1a", 0, 0, 0], ["Ag", "1d", "1/3", "2/3", 0.5], ["Te", "1f", "2/3", "1/3", 0.5]]}}, "notes_on_the_results": {"notes": ["Through its 3 Te, Ag shares corners with 6 Ag (Ag–Te–Ag 120°). That count leaves out Cs.", "Another structure of this formula, one from OQMD in space group P6_3/mmc, lies 2 meV per atom below the crystal, which counts as a tie, and has nearly the same volume.", "No moments survive from a start with parallel spins.", "The band gap is indirect, from A to Γ. The least direct gap lies at Γ."], "on_the_method": {"known_error": "On compounds with a large volume per atom in our tests, it missed measured formation enthalpies by 0.06 eV per atom and volumes by 1.7% on average. Its competing phases and elements may have used any of our builds. Put on one zero, their energies agreed within 0.13 meV per atom in nine of ten, but about one magnetic run in fifty ended in another state."}}, "run_times": {"relaxation_and_ground_state": ["The learned potential PET-MAD, first guess at the structure, which DFT may not use (3 atoms): 11 s on 4 vCPUs (AMD EPYC).", "r²SCAN+rVV10 single point, 3 runs (3 atoms): from 4 s (5×5×5 k-mesh) to 9 s (8×8×8 k-mesh) on 4 vCPUs (Intel Xeon), summing to 21 s.", "r²SCAN+rVV10 relaxation, 2 runs (3 atoms): 9 s (180 k-points, 5 steps) and 9 s (448 k-points, 3 steps) on 4 vCPUs (Intel Xeon).", "r²SCAN+rVV10 single point with band energies, 2 runs (3 atoms, 294 k-points): 9 s (bands at 117 k-points) and 12 s (bands at 6 k-points) on 4 vCPUs (Intel Xeon).", "r²SCAN+rVV10+SOC single point with band energies (3 atoms, 5×5×5 k-mesh, bands at 9 k-points): 8 s on 4 vCPUs (Intel Xeon).", "r²SCAN+rVV10+SOC single point with band energies (3 atoms, 5×5×5 k-mesh, with a search for the band edges over many further k-points): 4 s on 16 vCPUs (Intel Xeon).", "Together these used 6.3 vCPU-minutes."]}}